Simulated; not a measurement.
{"formula": "LaMgPdZn2", "space_group": "Imm2", "property": "optical response and colour of a metal", "method": {"name": "r²SCAN", "program": "dft", "known_error": "In our tests on 21 metals, its reflectance near 633 nm missed the measured one by 4 percentage points in the median, but by 19 to 28 in copper, TiN and AuAl₂, and in an earlier test by 38 in VN."}, "notes": ["The spectrum is that of independent particles, without local fields or spin–orbit coupling. The free electrons' damping isn't calculated, but taken as 0.1 eV. The transitions between bands are smeared by 0.1 eV, and their lifetimes, which would smooth peaks and dips, are left out.", "A reflectance is a flat surface's at normal incidence, and the colour is that of its mirror reflection in daylight. They and ε are means over polarisations. The film is free-standing and has that mean ε, and the sunlight is AM1.5G. The sphere is far smaller than the wavelength, and a value for a range is a mean over photon energy. The dip is the lowest clear local minimum from 390 to 750 nm, and its place is only rough.", "r²SCAN misplaces the f levels of La, so the transitions from or to them are unreliable.", "The lowest plasmon is taken as the first energy at which ε₁ rises through zero with an ε₂ under 2, or under 5 if that zero is sharp. The strongest peak of energy loss can lie far higher. Over 8 eV ε₁ often grazes zero, so the plasmon can be many eV wide, and another zero could have counted. Its energy hasn't been tested against measurement."], "values": {"unscreened_plasma_energy_of_free_electrons_eV": 5.27, "least_unscreened_plasma_energy_over_polarisations_eV": 4.88, "polarisation_of_plasmon_and_onset": "along b", "lowest_plasmon_eV": 11.53, "interband_onset_eV": null, "reflectance_percent": {"450 nm": 54, "550 nm": 65, "633 nm": 62, "650 nm": 62}, "permittivity_at_633_nm": {"ε1": -7.3, "ε2": 15}, "dip_in_reflectance": {"wavelength_nm": 400, "reflectance_percent": 47}, "interband_ε2": {"0.5 eV": 84, "0.75 eV": 49, "1 eV": 42, "1.25 eV": 31, "1.5 eV": 19, "2 eV": 15, "3 eV": 8.4, "5 eV": 5.1}, "plasmonic_quality_−ε1/ε2_at_633_nm": 0.5, "colour_CIELAB": {"L*": 83, "a*": -4, "b*": 8, "C*": 9}, "sunlight_absorbed_by_an_opaque_piece_percent": 31, "daylight_through_a_10_nm_film_percent": 30, "width_of_hyperbolic_range_eV": 0.0, "absorption_of_a_small_sphere_in_water_um2_per_um3": {"400 to 700 nm": 23, "700 to 1350 nm": 4.3}, "mean_interband_ε2_from_800_to_2500_nm": 42}, "structure": {"cell": {"a": 4.046, "b": 4.152, "c": 12.258}, "sites": [["La", "2a", 0, 0, 0], ["Mg", "2b", 0, 0.5, 0.2423], ["Pd", "2a", 0, 0, 0.5977], ["Zn", "2a", 0, 0, 0.3848], ["Zn", "2b", 0, 0.5, 0.7425]], "relaxed_in": "r²SCAN", "starting_structure": "a calculated one from the Alexandria database"}, "ground_state": {"method": "r²SCAN", "program": "dft", "energy_above_hull_meV_per_atom": 39, "magnetic_order": "none"}, "notes_on_the_results": {"notes": ["The free electrons' plasma energy is 5.27 eV (5.4 along a, 5.5 along b and 4.9 along c). The plasmon is given for light polarised along b, where the crystal conducts best. With the transitions between bands, the lowest plasmon lies at 11.53 eV, where that polarisation's ε₁ rises through zero and ε₂, with the free electrons' part, is 0.81.", "For light polarised along b, the ε₂ of the transitions between bands is already over 1 at 0.3 eV, the lowest energy that is looked at, so no onset is given. A clear window, in which it stays under 1 just above the plasmon, is looked for only where the plasmon lies under 5 eV.", "At 633 nm, by axis, ε is −11 + 12i along a, −9.2 + 14i along b and −2.1 + 17i along c. Depending on the polarisation, it reflects 67% along a, 64% along b and 54% along c, a contrast of 13 points.", "The absorption of a small sphere of it in water has no strong, clear peak between 0.5 and 5 eV, but rises to 100 μm² per μm³ by 5 eV. The sphere's plasmon needs ε₁ near −3.5 and a small ε₂.", "From 3.01 eV to 3.56 eV, ε₁ is negative for one polarisation and positive for another. But to count as hyperbolic it has to be larger in size than ε₂ in both, and no such range is 0.05 eV wide. Within that stretch it comes nearest at 3.32 eV, where ε is −5.0 + 9.3i along a, −5.3 + 7.6i along b and 2.4 + 9.8i along c."]}, "run_times": {"this_property": ["r²SCAN single point with independent-particle optics (5 atoms, 576 k-points, 82 bands, k·p interpolation between the k-points): 56 s on 4 vCPUs (AMD EPYC)."]}}